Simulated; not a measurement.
{"formula": "Cs2Cu2HfTe4", "space_group": "C222", "property": "Bader charges", "method": {"name": "r²SCAN+rVV10, with Bader's analysis of the density", "program": "our DFT code", "known_error": "In our tests on over 100 crystals, our DFT code's and VASP's mean charges of an element differed by 0.01 e in the median, and by about 0.3 e at most, in perchlorates, where our DFT code's match a calculation with all the electrons."}, "notes": ["A Bader charge is not an oxidation state: in a salt it's usually smaller, and in an alloy it also counts how the atoms share the space.", "Our own script averages the atoms' charges, and gives any maximum of the density on a bond between two like atoms of a non-metal or metalloid to those atoms.", "The values leave out spin–orbit coupling.", "The remaining notes are on the crystal's structure and ground state.", "r²SCAN+rVV10 puts Cu's and Ag's filled d levels too high, so such a compound's gap is typically 0.6 to 1.1 eV too narrow, and can close."], "values": {"mean_charges_e": {"Cs": 0.76, "Cu": 0.15, "Hf": 1.7, "Te": -0.88}, "mean_basin_volumes_Å3": {"Cs": 37.3, "Cu": 17.1, "Hf": 16.4, "Te": 42.6}}, "structure": {"cell": {"a": 6.213, "b": 15.337, "c": 6.21}, "sites": [["Cs", "4k", 0.25, 0.25, 0.2495], ["Cu", "2a", 0, 0, 0], ["Cu", "2c", 0.5, 0, 0.5], ["Hf", "2b", 0, 0.5, 0], ["Te", "8l", 0.2426, 0.0974, 0.7427]], "relaxed_in": "r²SCAN+rVV10", "starting_structure": "a calculated one, made by putting other elements into a structure from the Materials Project or the Crystallography Open Database and relaxing it with the learned potential PET-OMat"}, "ground_state": {"method": "r²SCAN+rVV10", "program": "our DFT code", "energy_above_hull_meV_per_atom": 0, "magnetic_order": "none"}, "run_times": {"this_property": ["Our DFT code, r²SCAN+rVV10 single point with Bader charges (9 atoms, 144 k-points): 34 s on 4 vCPUs (AMD EPYC)."]}}